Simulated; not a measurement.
{"formula": "Ti4TaCo", "space_group": "Cmmm", "property": "electric field gradients and quadrupole couplings", "method": {"name": "r²SCAN", "program": "dft", "known_error": "In our tests on 74 crystals, none a known magnet or with a U, 83 quadrupole couplings lay typically 10% from the measured ones, but small ones can be far off, and in four salts with nearly degenerate d orbitals Fe's Mössbauer splittings were mostly 1.6 to 3 times too large."}, "notes": ["The gradients are for atoms at rest. Vzz is the tensor's principal value of largest size. A coupling is the size of eQVzz/h, for the isotope's tabulated quadrupole moment Q (Stone, IAEA, INDC(NDS)-0833, 2021). A site's number counts its element's sites in the structure's order.", "Spin–orbit coupling is left out, which can move the gradients at and beside Ta. In our tests it moved some heavy elements' by next to nothing, and Bi's in Bi₂Se₃ by over half.", "The gradients are those of the magnetic state, whose order, uneven filling of the orbitals or slight distortion can give a site a gradient or an asymmetry that the structure's symmetry forbids. Where it makes a site's atoms differ, the largest is given. An NQR line leaves out the hyperfine field of that order, which would split it.", "The remaining notes are on the crystal's structure and ground state.", "r²SCAN puts the magnetic metals Cr, Fe and Co too low in energy beside many of their compounds, so one that has been made can seem unstable, most of all where that element is among its competing phases.", "r²SCAN can give a metal moments that are too large, or that the real one lacks, and can choose the wrong order."], "caution": "Some of these results are doubtful; see the notes after them.", "structure": {"cell": {"a": 4.573, "b": 13.939, "c": 3.027}, "sites": [["Ti", "4i", 0, 0.3566, 0], ["Ti", "4j", 0, 0.1801, 0.5], ["Ta", "2a", 0, 0, 0], ["Co", "2c", 0.5, 0, 0.5]], "relaxed_in": "r²SCAN", "starting_structure": "a calculated one from the Alexandria database"}, "values": {"sites": {"Ti1": {"Vzz_1e21_V_per_m2": 1.65, "asymmetry": 0.26, "isotope": "49Ti", "quadrupole_coupling_size_MHz": 9.83, "highest_NQR_line_MHz": 2.09}, "Ti2": {"Vzz_1e21_V_per_m2": 2.75, "asymmetry": 0.75, "isotope": "49Ti", "quadrupole_coupling_size_MHz": 16.4, "highest_NQR_line_MHz": 3.31}, "Ta": {"Vzz_1e21_V_per_m2": 8.64, "asymmetry": 0.02, "isotope": "181Ta", "quadrupole_coupling_size_MHz": 662, "highest_NQR_line_MHz": 142}, "Co": {"Vzz_1e21_V_per_m2": 3.07, "asymmetry": 0.79, "Vzz_axis": "along b", "isotope": "59Co", "quadrupole_coupling_size_MHz": 31.2, "highest_NQR_line_MHz": 6.23}}}, "ground_state": {"method": "r²SCAN", "program": "dft", "energy_above_hull_meV_per_atom": 94, "magnetic_order": "ferromagnetic"}, "notes_on_the_results": {"notes": ["By Löwdin's projections, Co's d orbitals hold 7.77 electrons, and dxy + dx²−y² − (dxz + dyz)/2 − dz² is −0.04, with z along the axis of Vzz. These counts move charge from anions to cations, so they compare only between sites with like neighbours, and to about 0.03 electron. A positive imbalance makes Vzz more positive, but uneven p orbitals, which aren't counted, often outweigh it.", "At Ti1, Ti2 and Ta, a coarser mesh of k-points may change the gradient by up to a quarter, or by 0.04 × 10²¹ V/m² where it is small."]}, "run_times": {"this_property": ["r²SCAN single point with electric field gradients, 2 runs (6 atoms, spin-polarised): 43 s (1,950 k-points) and 90 s (3,888 k-points) on 16 vCPUs (AMD EPYC).", "r²SCAN single point (6 atoms, 972 k-points, spin-polarised): 72 s on 4 vCPUs (AMD EPYC).", "Together these used 40 vCPU-minutes."]}}